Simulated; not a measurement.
{"formula": "Sr2CaCu3O6", "space_group": "P4/mmm", "property": "electric field gradients and quadrupole couplings", "method": {"name": "r²SCAN+U (U = 3 eV on Cu)", "program": "dft", "known_error": "In our tests on 74 crystals, none a known magnet or with a U, 83 quadrupole couplings lay typically 10% from the measured ones, but small ones can be far off, and in four salts with nearly degenerate d orbitals Fe's Mössbauer splittings were mostly 1.6 to 3 times too large."}, "notes": ["The gradients are for atoms at rest. Vzz is the tensor's principal value of largest size. A coupling is the size of eQVzz/h, for the isotope's tabulated quadrupole moment Q (Stone, IAEA, INDC(NDS)-0833, 2021). A site's number counts its element's sites in the structure's order.", "The gradients are those of the magnetic state, whose order, uneven filling of the orbitals or slight distortion can give a site a gradient or an asymmetry that the structure's symmetry forbids. Where it makes a site's atoms differ, the largest is given. An NQR line leaves out the hyperfine field of that order, which would split it.", "The remaining notes are on the crystal's structure and ground state.", "r²SCAN+U can choose the wrong magnetic order, or give one to a crystal that really has none."], "caution": "Some of these results are doubtful; see the notes after them.", "structure": {"cell": {"a": 3.754, "c": 11.663}, "sites": [["Sr", "2g", 0, 0, 0.2971], ["Ca", "1a", 0, 0, 0], ["Cu", "1d", 0.5, 0.5, 0.5], ["Cu", "2h", 0.5, 0.5, 0.1462], ["O", "2h", 0.5, 0.5, 0.3463], ["O", "4i", 0, 0.5, 0.134]], "relaxed_in": "r²SCAN+U (U = 3 eV on Cu)", "starting_structure": "a calculated one from the Alexandria database"}, "values": {"sites": {"Sr": {"Vzz_1e21_V_per_m2": 4.9, "asymmetry": 0.0, "isotope": "87Sr", "quadrupole_coupling_size_MHz": 36.1, "highest_NQR_line_MHz": 6.02}, "Ca": {"Vzz_1e21_V_per_m2": -2.07, "asymmetry": 0.0, "isotope": "43Ca", "quadrupole_coupling_size_MHz": 2.04, "highest_NQR_line_MHz": 0.437}, "Cu1": {"Vzz_1e21_V_per_m2": -12.0, "asymmetry": 0.0, "Vzz_axis": "along c (towards a neighbouring O)", "isotope": "63Cu", "quadrupole_coupling_size_MHz": 63.7, "highest_NQR_line_MHz": 31.9}, "Cu2": {"Vzz_1e21_V_per_m2": -12.7, "asymmetry": 0.0, "Vzz_axis": "along c", "isotope": "63Cu", "quadrupole_coupling_size_MHz": 67.3, "highest_NQR_line_MHz": 33.7}, "O1": {"Vzz_1e21_V_per_m2": 5.01, "asymmetry": 0.0, "isotope": "17O", "quadrupole_coupling_size_MHz": 3.1, "highest_NQR_line_MHz": 0.93}, "O2": {"Vzz_1e21_V_per_m2": 14.8, "asymmetry": 0.25, "isotope": "17O", "quadrupole_coupling_size_MHz": 9.15, "highest_NQR_line_MHz": 2.71}}}, "ground_state": {"method": "r²SCAN+U", "program": "dft", "energy_above_hull_meV_per_atom": 90, "magnetic_order": "antiferromagnetic", "kind_of_order_is_decided_in_this_method": false}, "notes_on_the_results": {"notes": ["By Löwdin's projections, Cu1's d orbitals hold 9.60 electrons, and dxy + dx²−y² − (dxz + dyz)/2 − dz² is +0.32, with z along the axis of Vzz; Cu2's d orbitals hold 9.26 electrons, and dxy + dx²−y² − (dxz + dyz)/2 − dz² is −0.61, with z along the axis of Vzz. These counts move charge from anions to cations, so they compare only between sites with like neighbours, and to about 0.03 electron. A positive imbalance makes Vzz more positive, but uneven p orbitals, which aren't counted, often outweigh it.", "At Sr, Ca, O1 and O2, a coarser mesh of k-points may change the gradient by up to a quarter, or by 0.04 × 10²¹ V/m² where it is small.", "The remaining notes are on the crystal's structure and ground state.", "The magnetic order is undecided, since the lowest states are too close to rank with confidence.", "The electrons with a U may settle in several states, and this is the lowest that a search found in this cell.", "The crystal comes out as a metal with its U, which suits insulators: a U favours moments, and an order of charges or orbitals that would open a gap can be missed."]}, "run_times": {"this_property": ["r²SCAN+U single point with electric field gradients, 2 runs (24 atoms, spin-polarised): 78 s (507 k-points) and 1.8 min (576 k-points) on 16 vCPUs (AMD EPYC).", "r²SCAN+U single point (24 atoms, 392 k-points, spin-polarised): 95 s on 16 vCPUs (AMD EPYC).", "Together these used 75 vCPU-minutes."]}}